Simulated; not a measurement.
{"formula": "CrV2Te4", "space_group": "Cm", "property": "band gap", "method": {"name": "HSE06, without phonons or spin–orbit coupling", "program": "dft", "known_error": "In our tests HSE06 left no gap in two magnets that are measured to have one of about 1 eV or more."}, "notes": ["The calculation keeps the crystal's symmetry, so it could miss a gap that needs orbitals or charges to order, or atoms to pair.", "The remaining notes are on the crystal's structure and ground state.", "r²SCAN can give a metal moments that are too large, or that the real one lacks, and can choose the wrong order."], "values": {"band_gap_eV": 0.0}, "structure": {"cell": {"a": 14.066, "b": 4.03, "c": 7.01, "beta": 119.05}, "sites": [["Cr", "2a", 0, 0, 0], ["V", "2a", 0.2626, 0, 0.276], ["V", "2a", 0.5161, 0, 0.5499], ["Te", "2a", 0.1366, 0, 0.8258], ["Te", "2a", 0.3785, 0, 0.7313], ["Te", "2a", 0.629, 0, 0.3071], ["Te", "2a", 0.8908, 0, 0.2449]], "relaxed_in": "r²SCAN", "starting_structure": "a calculated one from the Materials Project"}, "ground_state": {"method": "r²SCAN", "program": "dft", "energy_above_hull_meV_per_atom": 2, "band_gap_eV": 0.0, "band_gap_with_spin_orbit_eV": 0.0, "magnetic_order": "ferromagnetic"}, "notes_on_the_results": {"notes": ["It isn't counted as a half-metal in HSE06: the minority spin has a gap of 0.54 eV, but the Fermi level lies at or beyond its lower edge."]}, "run_times": {"this_property": ["HSE06 single point with band energies, 2 runs (7 atoms, 108 k-points, bands at 8 k-points, spin-polarised): 1.8 min each on 16 vCPUs (AMD EPYC).", "PBEsol+U single point, 6 runs (7 atoms, 16 k-points, spin-polarised): 7 to 9 s each on 4 vCPUs (AMD EPYC), summing to 48 s.", "PBEsol+U search for the lowest filling of the orbitals (7 atoms, 16 k-points, spin-polarised, light settings): 23 s on 4 vCPUs (AMD EPYC).", "Together these used 63 vCPU-minutes."]}}